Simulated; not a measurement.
{"material": "amorphous Y₀.₉Ge₀.₁O₁.₅₅ on SiGe₃", "family": "amorphous insulators on silicon, germanium and other cubic channels", "design": {"channel": "SiGe3", "host": "Y", "guest": "Ge", "share": 0.1, "nitrogen": 0}, "what": "one cell of amorphous Y₀.₉Ge₀.₁O₁.₅₅", "formula": "Y36Ge4O62", "method": "Quenched from the melt with the learned potential PET-MAD, which also gave the vibrations, and relaxed with its cell in r²SCAN (our DFT code). The gap with vibrations is from one snapshot, so its difference from the gap at rest is noisy. A gap is at Γ. It passes over one filled level for every 20 anions, and up to as many empty ones that are spread over fewer than ten atoms. The optical permittivity is from r²SCAN in VASP.", "check_against_measurements": {"summary": "This method failed its check, against internal photoemission from one group on 12 channels and photoemission from seven groups on silicon. Between channels, a change in the insulator's conduction edge over the channel's valence edge was 0.68 eV off (root mean square), where 0.5 was allowed and predicting no change gives 0.70. A change of insulator was 0.69 eV off for electrons, against 0.64, and 0.87 for holes, against 0.92. Without silica, both were about twice as far off as predicting no change. Against internal photoemission, the conduction edges of insulators other than silica lay 0.5 eV too low on silicon, on average, and 0.5 eV too high on germanium. Barriers for holes were 0.7 eV too high on average, and Al₂O₃'s and HfO₂'s on silicon 0.9 to 2.3 eV too high. Nine of the alloy channels weren't compared, SiGe among them. The channel's gap, which the barrier for electrons subtracts, is unchecked, as are the density, the permittivity and the bonds.", "properties": {}}, "caveats": ["By our own rule, a cell is partly crystallised if its cations' strongest Bragg peak is over half a perfect crystal's. Glassy ones have 0.15 to 0.4 of it, and some lie between.", "The hybrid's gaps of these glasses can miss those of real films by about 2 eV either way. Silica's is 9.9 eV against a measured 8.9 (Afanas'ev and Stesmans, 2000)."], "quench_ps": 13.8, "partly_crystallised": false, "density_g_cm3": 4.997, "optical_permittivity_zz": 3.734, "gap_ev": {"r2scan": 4.067, "hse06": 5.077, "dielectric_dependent_pbe0": 5.976, "dielectric_dependent_pbe0_with_vibrations": 5.509}, "cations": {"Ge": {"anions_around": 4.25, "median_bond_angstrom": 1.766}, "Y": {"anions_around": 6.444, "median_bond_angstrom": 2.309}}, "largest_force_left_ev_angstrom": 0.048, "structure_from_learned_potential": {"lattice_angstrom": [[11.444, 0.0, 0.0], [0.0, 11.444, 0.0], [0.0, 0.0, 11.444]], "sites_fractional": [["O", 0.6957, 0.5857, 0.1729], ["Y", 0.8179, 0.5207, 0.0148], ["Y", 0.4033, 0.3689, 0.4492], ["Y", 1.0, 0.9934, 0.2977], ["O", 0.1378, 0.2686, 0.8394], ["O", 0.4358, 0.8236, 0.1488], ["O", 0.3929, 0.2368, 0.9028], ["Y", 0.4291, 0.1771, 0.2194], ["Y", 0.5375, 0.879, 0.3269], ["Y", 0.3182, 0.6207, 0.3699], ["O", 0.8027, 0.8902, 0.6282], ["O", 0.2259, 0.6621, 0.191], ["Y", 0.2879, 0.666, 0.9908], ["Y", 0.3834, 0.3972, 0.9908], ["O", 0.2356, 0.5093, 0.9055], ["O", 0.4587, 0.5038, 0.3227], ["O", 0.1677, 0.8199, 0.0008], ["O", 0.2039, 0.4551, 0.3589], ["Y", 0.0544, 0.4397, 0.8937], ["O", 0.5772, 0.0721, 0.8816], ["Y", 0.071, 0.7854, 0.5066], ["Ge", 0.1494, 0.2545, 0.6874], ["O", 0.6911, 0.7817, 0.4369], ["O", 0.0971, 0.1374, 0.3771], ["O", 0.0225, 0.8024, 0.6956], ["Y", 0.669, 0.9434, 0.7708], ["O", 0.2684, 0.177, 0.6299], ["Y", 0.8093, 0.6847, 0.3001], ["O", 0.7543, 0.2105, 0.5545], ["Y", 0.574, 0.6555, 0.5221], ["O", 0.0129, 0.428, 0.0783], ["O", 0.9046, 0.8377, 0.3804], ["Y", 0.6349, 0.2246, 0.9915], ["O", 0.7206, 0.5304, 0.4146], ["O", 0.4351, 0.0323, 0.377], ["O", 0.1842, 0.6359, 0.5383], ["O", 0.561, 0.8299, 0.9181], ["Y", 0.9684, 0.9978, 0.6787], ["O", 0.6642, 0.4853, 0.6396], ["O", 0.3089, 0.2287, 0.3649], ["O", 0.5537, 0.029, 0.6427], ["Y", 0.8526, 0.7152, 0.7567], ["Y", 0.5968, 0.1376, 0.4914], ["O", 0.3318, 0.0042, 0.8567], ["Y", 0.9312, 0.0455, 0.9564], ["O", 0.4435, 0.7515, 0.4221], ["Ge", 0.7926, 0.499, 0.5465], ["O", 0.3122, 0.0401, 0.1152], ["O", 0.987, 0.3609, 0.3207], ["Ge", 0.7937, 0.9058, 0.4731], ["O", 0.1602, 0.4067, 0.6483], ["O", 0.4943, 0.2883, 0.612], ["Y", 0.9756, 0.7789, 0.0101], ["O", 0.9632, 0.6207, 0.8927], ["O", 0.3271, 0.7159, 0.801], ["O", 0.863, 0.1385, 0.2803], ["O", 0.6872, 0.8318, 0.2003], ["O", 0.0142, 0.1985, 0.6367], ["O", 0.8788, 0.6144, 0.594], ["Y", 0.7463, 0.0145, 0.1863], ["O", 0.6271, 0.7399, 0.6852], ["O", 0.7052, 0.6341, 0.9156], ["O", 0.8571, 0.8672, 0.8827], ["O", 0.9197, 0.0184, 0.4879], ["O", 0.516, 0.3236, 0.1105], ["Y", 0.825, 0.2667, 0.7272], ["Y", 0.2518, 0.8681, 0.1772], ["Y", 0.5968, 0.7159, 0.0783], ["Y", 0.0669, 0.5498, 0.2169], ["O", 0.549, 0.275, 0.3576], ["O", 0.9941, 0.6209, 0.3756], ["Y", 0.4647, 0.9716, 0.9996], ["Y", 0.9065, 0.271, 0.1454], ["O", 0.571, 0.0748, 0.1319], ["Y", 0.2532, 0.0553, 0.4606], ["O", 0.877, 0.3821, 0.869], ["Y", 0.5377, 0.6613, 0.8257], ["O", 0.0533, 0.1557, 0.0855], ["O", 0.8965, 0.3886, 0.5613], ["Y", 0.4345, 0.1322, 0.7515], ["Y", 0.2043, 0.8806, 0.7818], ["O", 0.4107, 0.5389, 0.5547], ["Y", 0.2856, 0.5573, 0.6946], ["O", 0.7944, 0.1387, 0.0452], ["O", 0.6417, 0.304, 0.8061], ["O", 0.694, 0.9995, 0.3912], ["O", 0.9264, 0.933, 0.124], ["O", 0.9238, 0.653, 0.1399], ["O", 0.1763, 0.936, 0.5946], ["Y", 0.6155, 0.425, 0.2433], ["O", 0.7474, 0.3637, 0.1047], ["O", 0.4591, 0.5919, 0.0085], ["O", 0.2743, 0.2889, 0.1102], ["Y", 0.2182, 0.1438, 0.9733], ["Y", 0.0605, 0.4854, 0.4895], ["Ge", 0.5604, 0.3876, 0.7089], ["O", 0.1647, 0.8959, 0.3454], ["O", 0.461, 0.4759, 0.7846], ["Y", 0.1605, 0.2804, 0.2635], ["O", 0.0839, 0.0183, 0.8442], ["O", 0.834, 0.0892, 0.7886], ["Y", 0.9161, 0.2143, 0.451]]}, "structure_after_r2scan": {"lattice_angstrom": [[11.487, -0.145, -0.168], [-0.145, 11.661, -0.014], [-0.168, -0.014, 11.126]], "sites_fractional": [["O", 0.6977, 0.5887, 0.17], ["Y", 0.8153, 0.5234, 0.0111], ["Y", 0.4047, 0.3715, 0.4491], ["Y", 0.9995, 0.9973, 0.3001], ["O", 0.1399, 0.2746, 0.8469], ["O", 0.4318, 0.8212, 0.1391], ["O", 0.3974, 0.2339, 0.9046], ["Y", 0.4257, 0.1802, 0.2177], ["Y", 0.5363, 0.8803, 0.3249], ["Y", 0.318, 0.6199, 0.3782], ["O", 0.7988, 0.889, 0.6292], ["O", 0.2269, 0.6669, 0.1957], ["Y", 0.2949, 0.6685, 0.9969], ["Y", 0.3809, 0.3969, 0.9863], ["O", 0.2342, 0.5139, 0.9064], ["O", 0.4712, 0.5147, 0.3358], ["O", 0.1691, 0.8168, 0.9983], ["O", 0.2055, 0.4566, 0.3562], ["Y", 0.0514, 0.4438, 0.8914], ["O", 0.5782, 0.0725, 0.8832], ["Y", 0.0726, 0.7828, 0.5071], ["Ge", 0.1484, 0.2556, 0.6912], ["O", 0.6921, 0.7789, 0.4293], ["O", 0.0973, 0.1403, 0.383], ["O", 0.0192, 0.8039, 0.6954], ["Y", 0.6725, 0.9509, 0.774], ["O", 0.2635, 0.1772, 0.6366], ["Y", 0.816, 0.6835, 0.301], ["O", 0.7533, 0.209, 0.552], ["Y", 0.5771, 0.6438, 0.505], ["O", 0.0204, 0.4269, 0.0809], ["O", 0.9073, 0.8378, 0.3845], ["Y", 0.6298, 0.227, 0.9957], ["O", 0.7282, 0.5271, 0.4103], ["O", 0.4332, 0.0322, 0.3732], ["O", 0.184, 0.6347, 0.5419], ["O", 0.5632, 0.8322, 0.9096], ["Y", 0.9692, 0.9946, 0.6804], ["O", 0.661, 0.4774, 0.6333], ["O", 0.309, 0.2294, 0.3659], ["O", 0.5527, 0.0309, 0.6403], ["Y", 0.8381, 0.7175, 0.7494], ["Y", 0.5941, 0.1372, 0.4862], ["O", 0.3324, 0.0038, 0.8552], ["Y", 0.9333, 0.0456, 0.962], ["O", 0.4444, 0.7526, 0.4201], ["Ge", 0.7933, 0.4927, 0.5498], ["O", 0.3138, 0.0379, 0.114], ["O", 0.9882, 0.3594, 0.3267], ["Ge", 0.7926, 0.9044, 0.4707], ["O", 0.1596, 0.4041, 0.6468], ["O", 0.4907, 0.2866, 0.6122], ["Y", 0.9758, 0.7789, 0.0041], ["O", 0.9561, 0.6182, 0.8903], ["O", 0.3281, 0.7168, 0.8022], ["O", 0.8641, 0.1395, 0.277], ["O", 0.6833, 0.8389, 0.1941], ["O", 0.0117, 0.1963, 0.6433], ["O", 0.8812, 0.6084, 0.5958], ["Y", 0.7437, 0.0172, 0.1832], ["O", 0.6375, 0.721, 0.6758], ["O", 0.702, 0.6361, 0.9118], ["O", 0.8556, 0.8677, 0.88], ["O", 0.9149, 0.0206, 0.4876], ["O", 0.5145, 0.3294, 0.1099], ["Y", 0.8233, 0.2597, 0.7307], ["Y", 0.2519, 0.8705, 0.1789], ["Y", 0.5995, 0.7164, 0.0735], ["Y", 0.0704, 0.5539, 0.2152], ["O", 0.5465, 0.2805, 0.3577], ["O", 0.9968, 0.6228, 0.3756], ["Y", 0.4656, 0.9688, 0.9991], ["Y", 0.9052, 0.2739, 0.1411], ["O", 0.5697, 0.0805, 0.1352], ["Y", 0.2531, 0.0569, 0.4624], ["O", 0.8764, 0.3764, 0.8763], ["Y", 0.5339, 0.6642, 0.816], ["O", 0.055, 0.1573, 0.0923], ["O", 0.8959, 0.386, 0.5674], ["Y", 0.4356, 0.131, 0.7505], ["Y", 0.2036, 0.8779, 0.7861], ["O", 0.409, 0.5411, 0.5599], ["Y", 0.2831, 0.5569, 0.698], ["O", 0.7935, 0.1408, 0.0396], ["O", 0.6434, 0.3014, 0.8074], ["O", 0.6918, 0.9979, 0.3905], ["O", 0.9271, 0.9313, 0.1232], ["O", 0.9255, 0.6532, 0.1368], ["O", 0.1749, 0.9368, 0.597], ["Y", 0.6174, 0.4295, 0.2445], ["O", 0.7477, 0.3661, 0.1085], ["O", 0.4601, 0.5906, 0.0093], ["O", 0.2767, 0.2854, 0.1103], ["Y", 0.2192, 0.1414, 0.9722], ["Y", 0.0567, 0.4825, 0.4885], ["Ge", 0.5602, 0.3857, 0.7117], ["O", 0.1624, 0.9024, 0.345], ["O", 0.4641, 0.471, 0.7895], ["Y", 0.1583, 0.2804, 0.2614], ["O", 0.0862, 0.0176, 0.8516], ["O", 0.834, 0.0839, 0.7876], ["Y", 0.9167, 0.2133, 0.4532]]}, "run_times": ["r²SCAN and HSE06 on the channel's crystal in our DFT code (8 atoms): 227 s on 16 vCPUs (AMD EPYC).", "melt, quench and vibrations of the glass with PET-MAD, 6 runs (102 atoms): 1,871 to 2,414 s each on 4 vCPUs (AMD EPYC).", "r²SCAN relaxation of the glass in our DFT code, 6 runs (102 atoms): 98 to 624 s each on 16 vCPUs (AMD EPYC, Intel Xeon).", "levels of the glass in our DFT code, once with HSE06 and twice with dielectric-dependent PBE0, 6 runs (102 atoms): 243 to 531 s each on 16 vCPUs (AMD EPYC, Intel Xeon).", "melt and quench of the insulator on the channel with PET-MAD, 10 runs (224 atoms): 868 to 2,345 s each on 16 vCPUs (AMD EPYC).", "r²SCAN relaxation of the stack in our DFT code, 10 runs (224 atoms): 247 to 515 s each on 16 vCPUs (AMD EPYC, Intel Xeon)."]}